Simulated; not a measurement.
{"formula": "Hf2ZrN2", "space_group": "R-3m", "property": "optical response and colour of a metal", "method": {"name": "r²SCAN", "program": "dft", "known_error": "In our tests on 21 metals, its reflectance near 633 nm missed the measured one by 4 percentage points in the median, but by 19 to 28 in copper, TiN and AuAl₂, and in an earlier test by 38 in VN."}, "notes": ["The spectrum is that of independent particles, without local fields or spin–orbit coupling. The free electrons' damping isn't calculated, but taken as 0.1 eV. The transitions between bands are smeared by 0.1 eV, and their lifetimes, which would smooth peaks and dips, are left out.", "A reflectance is a flat surface's at normal incidence, and the colour is that of its mirror reflection in daylight. They and ε are means over polarisations. The film is free-standing and has that mean ε, and the sunlight is AM1.5G. The sphere is far smaller than the wavelength, and a value for a range is a mean over photon energy.", "The lowest plasmon is taken as the first energy at which ε₁ rises through zero with an ε₂ under 2, or under 5 if that zero is sharp. The strongest peak of energy loss can lie far higher. Over 8 eV ε₁ often grazes zero, so the plasmon can be many eV wide, and another zero could have counted. Its energy hasn't been tested against measurement."], "structure": {"cell": {"a": 3.23, "c": 23.367}, "sites": [["Hf", "6c", 0, 0, 0.221], ["Zr", "3a", 0, 0, 0], ["N", "6c", 0, 0, 0.3903]], "relaxed_in": "r²SCAN", "starting_structure": "a calculated one, made by putting other elements into a structure from the Materials Project or the Crystallography Open Database and relaxing it with the learned potential PET-OMat"}, "values": {"unscreened_plasma_energy_of_free_electrons_eV": 3.49, "least_unscreened_plasma_energy_over_polarisations_eV": 3.05, "polarisation_of_plasmon_and_onset": "along c", "lowest_plasmon_eV": 9.72, "interband_onset_eV": null, "reflectance_percent": {"450 nm": 48, "550 nm": 52, "633 nm": 59, "650 nm": 59}, "permittivity_at_633_nm": {"ε1": -4.4, "ε2": 18}, "interband_ε2": {"0.5 eV": 42, "0.75 eV": 45, "1 eV": 30, "1.25 eV": 29, "1.5 eV": 26, "2 eV": 17, "3 eV": 8.8, "5 eV": 5.1}, "plasmonic_quality_−ε1/ε2_at_633_nm": 0.24, "colour_CIELAB": {"L*": 78, "a*": 2, "b*": 6, "C*": 6}, "sunlight_absorbed_by_an_opaque_piece_percent": 43, "daylight_through_a_10_nm_film_percent": 31, "width_of_hyperbolic_range_eV": 0.0, "absorption_of_a_small_sphere_in_water_um2_per_um3": {"400 to 700 nm": 22, "700 to 1350 nm": 4.8}, "mean_interband_ε2_from_800_to_2500_nm": 34}, "ground_state": {"method": "r²SCAN", "program": "dft", "energy_above_hull_meV_per_atom": 0, "magnetic_order": "none"}, "notes_on_the_results": {"notes": ["The free electrons' plasma energy is 3.49 eV (3.1 across c and 4.2 along c). The plasmon is given for light polarised along c, where the crystal conducts best. That polarisation's ε₁ first rises through zero at 3.76 eV, but with an ε₂ of 3.5 that is too damped to count as a plasmon. With such a loss a zero counts only if its width is under a fifth of its energy, and this one's width is 1.64 eV. The lowest zero that is sharp, or has little loss, is the plasmon at 9.72 eV.", "Up to 8 eV, the mean ε₂ of the transitions between bands has a local peak of 8.1 at 6.7 eV. For light polarised along c, the ε₂ of the transitions between bands is already over 1 at 0.3 eV, the lowest energy that is looked at, so no onset is given. A clear window, in which it stays under 1 just above the plasmon, is looked for only where the plasmon lies under 5 eV.", "At 633 nm, depending on the polarisation, it reflects 56% across c and 64% along c, a contrast of 9 points by the unrounded values.", "Between 0.5 and 5 eV, a small sphere of it in water absorbs with its most prominent peak at 3.52 eV, where its cross-section for each volume is 48 μm² per μm³ and ε is −0.73 + 4.2i for the polarisation that absorbs most. The sphere's plasmon needs ε₁ near −3.5 and a small ε₂.", "From 0.47 eV to 1.83 eV, ε₁ is negative for one polarisation and positive for another, and that is the widest of several such stretches. But to count as hyperbolic it has to be larger in size than ε₂ in both, and no such range is 0.05 eV wide. Within that stretch it comes nearest at 1.04 eV, where ε is 11 + 29i across c and −21 + 36i along c."]}, "run_times": {"this_property": ["r²SCAN single point with independent-particle optics (5 atoms, 1,024 k-points, 38 empty bands): 28 min on 4 vCPUs (Intel Xeon)."]}}